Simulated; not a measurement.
{"formula": "CaMn3P2", "space_group": "C2/m", "property": "magnetic ground state among collinear orders", "method": {"name": "r²SCAN", "program": "dft", "known_error": "On metals of V to Ni other than oxides and halides in our tests, it told rightly whether a magnet has a net moment or is an antiferromagnet in 82 of 96, made strong magnets' net moments 14% too large on average, and gave moments to 13 of 22 that have no magnetic order. Its competing phases and elements may have used any of our builds. Put on one zero, their energies agreed within 0.13 meV per atom in nine of ten, but about one magnetic run in fifty ended in another state."}, "notes": ["The moments are spins alone, and a site's is that within a sphere whose radius is about 0.4 of its atom's shortest bond.", "A label such as Mn1 counts that element's sites, in the structure's order.", "Plain r²SCAN's moments in the antiferromagnetic metals that we tested were about right where the measured ones are large, but 1 to 2 μB too high where those are about 2 μB or less. Plain r²SCAN also gives moments, small or large, to many metals that have no magnetic order.", "r²SCAN's large moments on Mn made several metals' volumes over 5% too large in our tests."], "caution": "Some of these results are doubtful; see the notes after them.", "values": {"magnetic_order": "antiferromagnetic", "kind_of_order_is_decided_in_this_method": true, "net_moment_μB_per_formula_unit": 0.0, "site_moments_μB": {"Mn1": [3.19, -3.19], "Mn2": [3.23, -3.23], "Mn3": [3.58, -3.58]}, "list_of_orders": [{"order": "the ground state's order (spins opposed in all of the Mn1–Mn1 pairs at 2.63 Å, all of the Mn2–Mn3 pairs at 2.68 Å, none of the Mn2–Mn2 pairs at 2.69 Å, half of the Mn1–Mn3 pairs at 2.72 Å and none of the Mn3–Mn3 pairs at 5.40 Å)", "energy_meV_per_magnetic_atom": -38}, {"order": "spins opposed in all of the Mn1–Mn1 pairs at 2.63 Å, all of the Mn2–Mn3 pairs at 2.68 Å, none of the Mn2–Mn2 pairs at 2.69 Å, half of the Mn1–Mn3 pairs at 2.72 Å and all of the Mn3–Mn3 pairs at 5.40 Å", "energy_meV_per_magnetic_atom": -33}, {"order": "spins opposed in none of the Mn1–Mn1 pairs at 2.63 Å, all of the Mn2–Mn3 pairs at 2.68 Å, none of the Mn2–Mn2 pairs at 2.69 Å, none of the Mn1–Mn3 pairs at 2.72 Å and all of the Mn3–Mn3 pairs at 5.40 Å", "energy_meV_per_magnetic_atom": -15.8}, {"order": "spins opposed in none of the Mn1–Mn1 pairs at 2.63 Å, none of the Mn2–Mn3 pairs at 2.68 Å, none of the Mn2–Mn2 pairs at 2.69 Å, all of the Mn1–Mn3 pairs at 2.72 Å and none of the Mn3–Mn3 pairs at 5.40 Å", "energy_meV_per_magnetic_atom": 0}]}, "structure": {"cell": {"a": 15.396, "b": 3.767, "c": 8.556, "beta": 121.61}, "sites": [["Ca", "4i", 0.1317, 0, 0.0979], ["Mn", "4i", 0.0351, 0, 0.3872], ["Mn", "4i", 0.3212, 0, 0.5489], ["Mn", "4i", 0.3982, 0, 0.3336], ["P", "4i", 0.2067, 0, 0.6631], ["P", "4i", 0.4961, 0, 0.8]], "relaxed_in": "r²SCAN", "starting_structure": "a calculated one from the Alexandria database"}, "ground_state": {"method": "r²SCAN", "program": "dft", "energy_above_hull_meV_per_atom": 134}, "notes_on_the_results": {"notes": ["By their coarse meshes of k-points, the list's energies can be several meV off.", "The crystal's relaxation moved far from the starting structure.", "Spins are opposed in all of the Mn1–Mn1 pairs at 2.66 Å and in all of the Mn2–Mn3 pairs at 2.66 Å.", "This is the lowest state found from 51 collinear starts. The list's distances and energies, per Mn, are from rougher runs with fewer k-points, on the structure relaxed from parallel spins. With the two compared states relaxed and with the full k-points, this state lies 53 meV per Mn below the state that parallel spins led to. Some spins of a parallel start turned over by themselves, so there is no relaxed parallel state to compare with. The list leaves out further states, from −7.9 up."]}}